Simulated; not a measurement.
{"formula": "Ni9SiSb2", "space_group": "P4/mmm", "property": "plasma frequency and Fermi velocity", "method": {"name": "r²SCAN", "program": "The DFT code and BoltzTraP2 26.3.1", "known_error": "In our tests on 28 metals, its plasma frequencies missed the measured ones by 13% in the median and were mostly too high, most of all in the magnets Fe and FeSn, at 1.7 and 2.6 times the measured."}, "notes": ["BoltzTraP2 interpolated the bands from 910 irreducible k-points. The sums over the Fermi surface are at 300 K, without spin–orbit coupling. The plasma frequency is Drude's, unscreened. All electrons are taken to have one mean free path λ, which isn't calculated. Correlations that make electrons heavier are left out."], "values": {"plasma_frequency_eV": 3.22, "rms_fermi_velocity_1e5_m_per_s": 2.75, "resistivity_times_mean_free_path_1e-16_ohm_m2": 14.2, "lowest_plasma_frequency_eV": 2.77, "highest_plasma_frequency_eV": 3.42, "resistivity_times_mean_free_path_along_best_axis_1e-16_ohm_m2": 12.2, "resistivity_times_mean_free_path_along_worst_axis_1e-16_ohm_m2": 20.9}, "structure": {"cell": {"a": 3.632, "c": 10.782}, "sites": [["Ni", "1a", 0, 0, 0], ["Ni", "2e", 0, 0.5, 0.5], ["Ni", "2g", 0, 0, 0.3266], ["Ni", "4i", 0, 0.5, 0.1508], ["Si", "1c", 0.5, 0.5, 0], ["Sb", "2h", 0.5, 0.5, 0.3258]], "relaxed_in": "r²SCAN", "starting_structure": "a calculated one from the Alexandria database"}, "ground_state": {"method": "r²SCAN", "program": "dft", "energy_above_hull_meV_per_atom": 40, "magnetic_order": "none"}, "notes_on_the_results": {"notes": ["The plasma frequency is 3.42 eV in the ab plane and 2.77 along c, with a root mean square of 3.22. On their own k-mesh, these sums have 0.62 states per eV and atom at the Fermi level.", "The resistivity times λ is 12.2 × 10⁻¹⁶ Ω m² in the ab plane and 20.9 along c, with a harmonic mean of 14.2."]}, "run_times": {"this_property": ["r²SCAN single point with band energies (12 atoms, 324 k-points, bands at 60 k-points): 22 s on 4 vCPUs (AMD EPYC).", "r²SCAN single point with band energies, 7 runs (12 atoms, 324 k-points): from 10 s (bands at 156 k-points) to 23 s (bands at 320 k-points) on 16 vCPUs (AMD EPYC), summing to 2.0 min.", "BoltzTraP2, band interpolation and Boltzmann transport, 4 runs (12 atoms, 10 bands): from 5 s (60 irreducible k-points) to 9 s (910 irreducible k-points) on 4 vCPUs (AMD EPYC), summing to 27 s.", "Together these used 35 vCPU-minutes."]}}